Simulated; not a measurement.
{"formula": "VW3(PO4)6", "space_group": "P1", "property": "band gap", "method": {"name": "HSE06, without phonons or spin–orbit coupling", "program": "dft", "known_error": "In our tests on 44 magnetic insulators of 3d metals, HSE06 missed the measured gap, mostly an edge of absorption, by 0.7 eV on average, and was usually too wide."}, "notes": ["Those differ slightly, which adds to the error of any difference between the runs, and can by itself fail a check.", "The least direct gap is taken within one spin.", "Spin–orbit coupling, which is left out, may change this gap.", "An atomic sphere holds only a third to three quarters of a 4d or 5d ion's spin.", "Coordinates of k are in the reciprocal axes of the conventional cell.", "The remaining notes are on the crystal's structure and ground state.", "The gap in r²SCAN+U may be too narrow, but a U on Mo or W can also open a gap in a crystal that is really a metal.", "The magnetic orders were compared without spin–orbit coupling, which is strong on W, and can change which is lowest.", "r²SCAN+U can choose the wrong magnetic order, or give one to a crystal that really has none.", "With a U, an order of the d orbitals can distort a crystal far more than it really does."], "caution": "Some of these results are doubtful; see the notes after them.", "values": {"band_gap_eV": 1.52, "gap_type": "indirect", "valence_top_at": "zone-boundary point k = (0.5, 0, 0)", "conduction_bottom_at": "zone-boundary point k = (0, 0.5, 0)", "least_direct_gap_eV": 1.58, "least_direct_gap_at": "zone-boundary point k = (0, 0.5, 0)", "band_gap_with_spin_orbit_eV": null, "sizes_of_the_largest_moments_within_atomic_spheres_μB": {"V": 1.55, "W": 0.44}}, "structure": {"cell": {"a": 8.567, "b": 8.569, "c": 8.826, "alpha": 61.15, "beta": 89.96, "gamma": 60.05}, "sites": [["V", "1a", 0, 0, 0], ["W", "1a", 0.2885, 0.4285, 0.8613], ["W", "1a", 0.4982, 0.9923, 0.5044], ["W", "1a", 0.7822, 0.437, 0.352], ["P", "1a", 0.1055, 0.5028, 0.1789], ["P", "1a", 0.1741, 0.9303, 0.684], ["P", "1a", 0.3916, 0.9291, 0.1793], ["P", "1a", 0.6177, 0.206, 0.6836], ["P", "1a", 0.6713, 0.2181, 0.1748], ["P", "1a", 0.8925, 0.4948, 0.6825], ["O", "1a", 0.0162, 0.1384, 0.5092], ["O", "1a", 0.0852, 0.4622, 0.7124], ["O", "1a", 0.111, 0.6828, 0.1583], ["O", "1a", 0.1375, 0.4848, 0.0111], ["O", "1a", 0.1663, 0.9378, 0.8491], ["O", "1a", 0.1753, 0.7435, 0.6982], ["O", "1a", 0.199, 0.972, 0.1435], ["O", "1a", 0.2591, 0.2854, 0.3512], ["O", "1a", 0.3648, 0.8993, 0.6519], ["O", "1a", 0.3998, 0.1167, 0.0337], ["O", "1a", 0.4512, 0.8893, 0.366], ["O", "1a", 0.4527, 0.3568, 0.7279], ["O", "1a", 0.4894, 0.3979, 0.0105], ["O", "1a", 0.5504, 0.0883, 0.6494], ["O", "1a", 0.5503, 0.7277, 0.188], ["O", "1a", 0.6228, 0.098, 0.3435], ["O", "1a", 0.6291, 0.3615, 0.5066], ["O", "1a", 0.7283, 0.3412, 0.2187], ["O", "1a", 0.7436, 0.7125, 0.6563], ["O", "1a", 0.7993, 0.0453, 0.8387], ["O", "1a", 0.8287, 0.0585, 0.1488], ["O", "1a", 0.8485, 0.5164, 0.4981], ["O", "1a", 0.8814, 0.3202, 0.8324], ["O", "1a", 0.9124, 0.5365, 0.1855]], "relaxed_in": "r²SCAN+U (U = 1 eV on V and 3 eV on W)", "starting_structure": "a calculated one from the Materials Project"}, "ground_state": {"method": "r²SCAN+U", "program": "dft", "energy_above_hull_meV_per_atom": 3, "band_gap_eV": 1.23, "band_gap_with_spin_orbit_eV": 1.19, "magnetic_order": "ferromagnetic", "kind_of_order_is_decided_in_this_method": false}, "notes_on_the_results": {"notes": ["Both edges belong to the majority spin.", "HSE06 can hold up moments and open a false gap in a compound of a 4d or 5d metal that is really a metal, as many ruthenates and molybdates are.", "HSE06 with spin–orbit coupling isn't set up here for magnets. The change that the coupling makes in r²SCAN+U would leave a gap of 1.49 eV, but what it does to this partly filled shell there needn't hold in HSE06.", "The remaining notes are on the crystal's structure and ground state.", "The crystal's relaxation began in space group R3 with 34 atoms in the primitive cell, and didn't keep that symmetry.", "The magnetic order is undecided, since an order that lay near or below parallel spins in rougher runs has no final run on this structure."]}, "run_times": {"this_property": ["HSE06 single point with band energies (34 atoms, 3×3×3 k-mesh, bands at 8 k-points, spin-polarised): 3.7 min on 32 vCPUs (AMD EPYC).", "PBEsol+U single point, 2 runs (34 atoms, 8 k-points, spin-polarised): 41 to 42 s each on 4 vCPUs (AMD EPYC).", "PBEsol+U search for the lowest filling of the orbitals (34 atoms, 8 k-points, spin-polarised, light settings): 8.8 min on 4 vCPUs (AMD EPYC).", "HSE06 single point with band energies (34 atoms, 3×3×3 k-mesh, bands at 8 k-points, spin-polarised): 18 min on 32 vCPUs (AMD EPYC).", "Together these used 12 vCPU-hours."]}}